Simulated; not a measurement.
{"formula": "C16H24AgKN4O12", "space_group": "I4/m", "property": "Bader charges", "method": {"name": "r²SCAN+rVV10, with Bader's analysis of the density", "program": "our DFT code", "known_error": "In our tests on over 100 crystals, our DFT code's and VASP's mean charges of an element differed by 0.01 e in the median, and by about 0.3 e at most, in perchlorates, where our DFT code's match a calculation with all the electrons."}, "notes": ["Sites are numbered by element in the order of the structure's list, and are given only where an element's atoms differ by 0.05 e or more.", "A Bader charge is not an oxidation state: in a salt it's usually smaller, and in an alloy it also counts how the atoms share the space.", "Our own script averages the atoms' charges, and gives any maximum of the density on a bond between two like atoms of a non-metal or metalloid to those atoms.", "The remaining notes are on the crystal's structure and ground state.", "r²SCAN+rVV10 puts Cu's and Ag's filled d levels too high, so such a compound's gap is typically 0.6 to 1.1 eV too narrow, and can close."], "values": {"mean_charges_e": {"K": 0.93, "Ag": 1.14, "C": 0.75, "O": -1.25, "N": -1.25, "H": 0.25}, "charges_of_unlike_sites_e": {"C1": 1.5, "C2": -0.01, "H1": 0.06, "H2": 0.6, "H3": 0.09}, "mean_basin_volumes_Å3": {"K": 21.9, "Ag": 16.1, "C": 7.0, "O": 18.0, "N": 11.5, "H": 4.7}}, "structure": {"cell": {"a": 11.242, "c": 8.331}, "sites": [["K", "2a", 0, 0, 0], ["Ag", "2b", 0, 0, 0.5], ["C", "16i", 0.0877, 0.2288, 0.3638], ["C", "16i", 0.1335, 0.3506, 0.4085], ["O", "8h", 0.1445, 0.3568, 0], ["O", "16i", 0.0735, 0.1898, 0.2275], ["N", "8h", 0.3337, 0.5641, 0], ["H", "16i", 0.0737, 0.4175, 0.3586], ["H", "16i", 0.1211, 0.3064, 0.0898], ["H", "16i", 0.1362, 0.7213, 0.1446]], "relaxed_in": "r²SCAN+rVV10", "starting_structure": "a measured one from the Crystallography Open Database"}, "ground_state": {"method": "r²SCAN+rVV10", "program": "our DFT code", "energy_above_hull_meV_per_atom": 162, "magnetic_order": "none"}, "notes_on_the_results": {"notes": ["The remaining notes are on the crystal's structure and ground state.", "Its volume ends 6% smaller than in the measured structure from which it began. The calculation leaves out thermal and zero-point expansion."]}, "run_times": {"this_property": ["Our DFT code, r²SCAN+rVV10 single point with Bader charges (58 atoms, 96 k-points): 36 s on 16 vCPUs (AMD EPYC)."]}}